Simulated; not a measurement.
{"formula": "Ti3Ni2Pd2P4", "space_group": "Pm", "property": "orbital make-up of the electronic states", "method": {"name": "r²SCAN, with Löwdin's projections of the states", "program": "our DFT code", "known_error": "In our tests on 61 crystals, our DFT code and VASP agreed within 0.05 eV on a centre and 1 point on a share nine times in ten, but another choice of orbitals often changes a share by 10 to 60% of itself, and typically moves a centre by 0.1 eV, or by 0.3 for an early metal's d and 0.7 for a metal's p."}, "notes": ["Our DFT code projects the states on free atoms' orbitals, made orthogonal by Löwdin's method, and our own script averages over energy, so counts and shares are approximate.", "A shell's centre is the mean energy of the middle 80% of its filled states, over all its element's atoms, and its marks are the means around their 10% and 90% points. Its count includes its share of the bonds, so a formally empty shell has one too.", "Energies are from the Fermi level, and states are counted down to −12 eV, or −17 for Ti 3d and P 3p. A shell may have gaps between its marks, so its centre is a mean and needn't be a level. Weight in a distant band can pull a mark far out, and the centre too.", "Densities of states are of both spins, and are converged to about 5%, except beside narrow peaks and in dips. Those at the Fermi level are averaged over about 0.1 eV, so beside a steep edge they take in its tail.", "The rest of the states lies in shells that aren't named, such as most elements' outer s, or in no orbital, as between the atoms. Most metals' empty p shells aren't projected on, so their neighbours' counts and shares take in part of that weight."], "structure": {"cell": {"a": 6.185, "b": 3.621, "c": 6.987, "beta": 90.23}, "sites": [["Ti", "1a", 0, 0, 0], ["Ti", "1a", 0.5001, 0, 0.1471], ["Ti", "1b", 0.0606, 0.5, 0.6273], ["Ni", "1a", 0.8974, 0, 0.3712], ["Ni", "1b", 0.156, 0.5, 0.2565], ["Pd", "1a", 0.3874, 0, 0.7401], ["Pd", "1b", 0.6852, 0.5, 0.8777], ["P", "1a", 0.2696, 0, 0.4215], ["P", "1a", 0.7893, 0, 0.6749], ["P", "1b", 0.2793, 0.5, 0.9545], ["P", "1b", 0.7844, 0.5, 0.2131]], "relaxed_in": "r²SCAN", "starting_structure": "a calculated one from the Open Quantum Materials Database"}, "values": {"filled_shells": {"Ti 3d": {"electrons_per_atom": 2.9, "centre_eV": -2.55, "lower_mark_eV": -6.8, "upper_mark_eV": -0.6}, "Ni 3d": {"electrons_per_atom": 8.8, "centre_eV": -2.79, "lower_mark_eV": -4.9, "upper_mark_eV": -1.2}, "Pd 4d": {"electrons_per_atom": 9.1, "centre_eV": -4.21, "lower_mark_eV": -6.3, "upper_mark_eV": -1.9}, "P 3p": {"electrons_per_atom": 3.8, "centre_eV": -4.67, "lower_mark_eV": -6.9, "upper_mark_eV": -1.4}}, "states_at_the_fermi_level_per_eV_per_atom": 0.24, "mean_states_per_eV_per_atom_in_ranges_from_the_fermi_level": {"−1.5 to 0 eV": 0.54, "−0.3 to 0 eV": 0.18, "0 to 0.3 eV": 0.54, "0 to 1.5 eV": 0.71}, "shares_at_the_fermi_level_percent": {"Ti 3d": 59, "Ni 3d": 17, "P 3p": 11, "Pd 4d": 7, "the rest": 6}, "states_at_the_fermi_level_per_eV_per_atom_of_its_element": {"Ti 3d": 0.51, "Ni 3d": 0.22, "Pd 4d": 0.091, "P 3p": 0.073}}, "ground_state": {"method": "r²SCAN", "program": "our DFT code", "energy_above_hull_meV_per_atom": 26, "magnetic_order": "none"}, "notes_on_the_results": {"notes": ["Within 1.5 eV of the Fermi level the density of states, per eV and atom and averaged over about 0.1 eV, is highest (0.94) at −0.75 eV. Within 1.5 eV of the Fermi level it is lowest (0.17) at −0.10 eV."]}, "run_times": {"this_property": ["Our DFT code, r²SCAN single point with density of states (11 atoms, 300 k-points, 1,980-point k-mesh for the density of states): 74 s on 16 vCPUs (AMD EPYC)."]}}